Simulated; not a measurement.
{"formula": "TlCu2O4", "space_group": "C2/c", "property": "refractive index and optical absorption", "method": {"name": "r²SCAN by independent particles, moved to HSE06's gap, without excitons, local fields, phonons or spin–orbit coupling", "program": "dft", "known_error": "We have no test on magnets, and in our tests on 54 other crystals with direct gaps over 1.2 eV, it missed the refractive index measured below the gap by 3% on average."}, "notes": ["HSE06 can hold up moments and open a false gap in a compound of more than divalent copper that is really a metal.", "The onsets share the error of HSE06's gap. In our tests on nine magnetic oxides of copper, HSE06's gap was always wider than the measured one, by 1.4 eV on average.", "Coordinates of k are in the reciprocal axes of the conventional cell.", "The remaining notes are on the crystal's structure and ground state.", "r²SCAN can choose the wrong magnetic order, or give one to a crystal that really has none."], "caution": "Some of these results are doubtful; see the notes after them.", "values": {"refractive_index_at_long_wavelengths": 2.92, "electronic_permittivity": 8.55, "refractive_index_at_589_nm": 3.02, "refractive_index_at_589_nm_by_polarisation": {"perpendicular to the bc plane": 2.47, "along b": 3.39, "along c": 3.15}, "birefringence_at_long_wavelengths": 0.594, "birefringence_at_589_nm": 0.924, "abbe_number": null, "onset_of_direct_absorption_at_1_per_μm_eV": 1.79, "onset_above_band_gap_eV": 0.2, "onset_of_direct_absorption_at_10_per_μm_eV": 1.82, "direct_absorption_at_589_nm_per_μm": 35, "efficiency_of_an_ideal_solar_cell_0.5_μm_thick_by_direct_absorption_percent": 22.7}, "structure": {"cell": {"a": 7.847, "b": 9.66, "c": 5.563, "beta": 133.53}, "sites": [["Tl", "4e", 0, 0.3744, 0.25], ["Cu", "4a", 0, 0, 0], ["Cu", "4c", 0.25, 0.25, 0], ["O", "8f", 0.1547, 0.174, 0.1922], ["O", "8f", 0.2126, 0.4208, 0.109]], "relaxed_in": "r²SCAN", "starting_structure": "a calculated one, made by putting other elements into a structure from the Materials Project or the Crystallography Open Database and relaxing it with the learned potential PET-OMat"}, "ground_state": {"method": "r²SCAN", "program": "dft", "energy_above_hull_meV_per_atom": 0, "magnetic_order": "antiferromagnetic"}, "notes_on_the_results": {"notes": ["Every transition is moved up by 1.41 eV, which makes the least direct gap 1.79 eV, as in HSE06. The band gap in HSE06 is 1.59 eV, and without phonons nothing is absorbed between the two.", "The transition across r²SCAN's least direct gap, at a point near k = (0.15, 0.9, 0.07), is weak: its Kane energy 2|p|²/m is 0.08 eV, as a mean over polarisations. No transition at that point up to 3.0 eV higher has a mean Kane energy of 1 eV. But absorption is strong just above that gap, so the transition across the least direct gap doesn't describe the edge.", "The polarisations' onsets lie close together: their spread, from where one reaches 1 per μm to where all do, is 0.06 eV.", "Up to 9 eV, the mean ε₂, smoothed by 0.1 eV, has peaks of 10 at 2.0 eV and 12 at 4.0 eV.", "Light of 589 nm lies above the direct gap, so the index there is the real part of a complex one, which we haven't tested and which can change fast with the wavelength. The mean index doesn't rise from 656 nm to 486, where it is 4.10 and 2.13, so it has no Abbe number.", "Sunlight (AM1.5G) offers 25.9 mA/cm² above the band gap of 1.59 eV, of which a film 500 nm thick on a mirror, with no reflection at its front, absorbs 19.2 by direct transitions. With only the radiative loss of a perfect absorber with that gap, a film's efficiency would be 22.7%. That is as uncertain as the absorption near the edge.", "The shift exceeds the gap that it corrects, so the strength of the absorption near the edge is uncertain. Where that absorption is strong, the index is uncertain too, even at long wavelengths. In a magnet one shift for all transitions is crude, and those within an ion's own shell, which colour many such crystals, are missing. If p, d or f levels of Tl form a band edge, spin–orbit coupling mixes them, which can brighten a weak or forbidden transition, though not one that parity forbids.", "The remaining notes are on the crystal's structure and ground state.", "Without a U, the gap in r²SCAN of a compound with moments on an open d shell can be several times too narrow."]}, "run_times": {"this_property": ["HSE06 single point with band energies (14 atoms, 48 k-points, bands at 6 k-points, spin-polarised): 77 s on 16 vCPUs (Intel Xeon).", "r²SCAN single point with independent-particle optics (14 atoms, 245 k-points, 112 bands, k·p interpolation between the k-points, spin-polarised): 93 s on 16 vCPUs (Intel Xeon).", "r²SCAN single point with independent-particle optics (14 atoms, 245 k-points, 1 k-point for the optics, 17 empty bands, spin-polarised): 67 s on 16 vCPUs (Intel Xeon).", "Together these used 63 vCPU-minutes."]}}